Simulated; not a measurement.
{"formula": "MgNiCo3O8", "space_group": "R-3m", "property": "magnetic ordering temperature, exchange couplings and magnons", "method": {"name": "r²SCAN+U (U = 2.4 eV on Ni and 2.3 eV on Co) fit to collinear orders' energies, with a classical Monte Carlo", "program": "The DFT code and UppASD 6.0.2", "known_error": "On oxides and fluorides with a U it was mostly too low, and came within a quarter of the measured ordering temperature for 7 of 9 in our first test but only 1 of 11 in a second, where it gave 0.1 to 2 times the measured one, and it was far too high for a ferromagnetic iodide."}, "notes": ["These values belong to the calculated collinear order, which may well not be the real one, and another order would have others.", "The couplings are from the energies of collinear orders, with the relaxed crystal held. 13 runs were made, in cells of up to 26 atoms. The k-meshes have 32 to 64 points.", "The Curie–Weiss temperature is much rougher than an ordering temperature, and can have the wrong sign where couplings compete.", "A coupling's neighbours are the number of such pairs that an atom of its first site has, on average.", "With a U the couplings and magnons may still be too strong. Classical spins order too low, which can hide that in the temperature.", "The remaining notes are on the crystal's structure and ground state.", "In our tests on oxides, the gap in r²SCAN with a U missed measured ones by 0.5 eV on average, and was about as often too wide as too narrow.", "r²SCAN+U can choose the wrong magnetic order, or give one to a crystal that really has none."], "caution": "Some of these results are doubtful; see the notes after them.", "values": {"curie_temperature_K": null, "mean_field_temperature_K": null, "curie_weiss_temperature_K": -121, "model_keeps_the_order": null, "magnon_bandwidth_meV": null, "mean_spins_with_what_they_induce_μB": {"Ni": 2.0, "Co": 1.0}, "chief_couplings": [{"pair": "Co–Co", "distance_Å": 2.86, "neighbours": 4, "spins": "parallel", "J_meV": -2.41}, {"pair": "Co–Co", "distance_Å": 5.04, "neighbours": 4, "spins": "parallel", "J_meV": -0.48}, {"pair": "Ni–Co", "distance_Å": 2.9, "neighbours": 6, "spins": "opposed", "J_meV": -6.76}, {"pair": "Ni–Co", "distance_Å": 4.98, "neighbours": 12, "spins": "opposed", "J_meV": -0.34}, {"pair": "Ni–Ni", "distance_Å": 5.72, "neighbours": 6, "spins": "parallel", "J_meV": -0.27}]}, "structure": {"cell": {"a": 5.721, "c": 14.295}, "sites": [["Mg", "3a", 0, 0, 0], ["Ni", "3b", 0, 0, 0.5], ["Co", "9e", 0.5, 0, 0], ["O", "6c", 0, 0, 0.2665], ["O", "18h", 0.1535, 0.8465, 0.5978]], "relaxed_in": "r²SCAN+U (U = 2.4 eV on Ni and 2.3 eV on Co)", "starting_structure": "a calculated one from the Materials Project"}, "ground_state": {"method": "r²SCAN+U", "program": "dft", "energy_above_hull_meV_per_atom": 111, "magnetic_order": "ferrimagnetic"}, "notes_on_the_results": {"notes": ["They are fitted to E = −Σ J e·e over pairs of unit vectors, so a positive J favours parallel spins. There are 7 couplings, out to 5.7 Å, which take in those of longer bonds. Of the couplings, 2 are too small to tell from none, and taken as none. The fit has no separate term for one bond within that reach, at 5.72 Å, so its coupling is either missing or taken in by others. The fit misses the energies by 0.08 meV per spin, where those energies span 22 meV per spin.", "All of one atom's couplings add up to: Ni +43.0, Co +3.32 meV. In such a sum each counts as positive where it favours this order. In the model, parallel spins lie 22 meV per spin above this order, with the structure held.", "Cooled in UppASD, the model ends in a spiral or canted state, 0.13 meV per spin below this order. That gain is 1.9% of the cooled state's energy. In that state the Co–Co pairs at 2.86 Å that are parallel in this order have a mean cosine of +0.60, and the Ni–Co pairs at 2.90 Å that are opposed in this order have a mean cosine of −0.86. The gain is under twice what the fit misses its own energies by, so it doesn't show which state is really lower.", "In a classical Monte Carlo (UppASD) the cooled state orders at 29 K, against 76 K in mean field. Since that state isn't the collinear order that was calculated, neither of its temperatures is given as a value. In a ferrimagnet the Curie–Weiss temperature describes only the susceptibility far above the transition, and says little about the transition itself.", "With the same couplings, quantum spins that all had one S would have mean-field and Curie–Weiss temperatures (S + 1)/S times as large as these classical ones. But the model's moments differ in size, and if the real spins do too, no such factor holds.", "The remaining notes are on the crystal's structure and ground state.", "Another structure of this formula, one from the Materials Project in space group R3m, lies 31 meV per atom below the crystal."]}, "run_times": {"this_property": ["r²SCAN+U single point, 13 runs (spin-polarised): from 11 s (13 atoms, 4×4×4 k-mesh) to 81 s (26 atoms, 36 k-points) on 4 vCPUs (AMD EPYC), summing to 8.7 min.", "UppASD, classical Heisenberg Monte Carlo temperature scan with the model's ground state (4 spins and 33 couplings per cell, supercells of some thousands of spins): 31 s on 16 vCPUs (AMD EPYC).", "Together these used 43 vCPU-minutes."]}}